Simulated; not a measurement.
{"formula": "Bi3InO6", "space_group": "R-3", "property": "spin–orbit splittings at the band edges", "method": {"name": "r²SCAN with spin–orbit coupling", "program": "dft", "known_error": "In our tests on 11 semiconductors with no atom heavier than tellurium, r²SCAN's split-off energies were typically 5% under the measured ones (in Carrier and Wei, arXiv:cond-mat/0403409), while its gaps are usually too narrow, and its spin splittings have had only one test against measurement (Sakano et al., arXiv:1205.3005)."}, "notes": ["The bands, and so the gap, were made self-consistent with spin–orbit coupling, with no atom moved.", "The crystal has an inversion, which with time reversal keeps every level twofold, so no band's spins are split.", "Coordinates of k are in the reciprocal axes of the conventional cell.", "The remaining notes are on the crystal's structure and ground state.", "With spin–orbit coupling a gap in r²SCAN is usually too narrow, so it needn't be nearer the real one than the gap without."], "values": {"r²SCAN_gap_without_the_coupling_eV": 2.72, "r²SCAN_gap_with_the_coupling_eV": 2.49, "valence_top_at": "near k = (0.05, 0.6, 0.23)", "conduction_bottom_at": "near k = (0, 1, 0.31)", "valence_spin_splitting_meV": 0, "valence_spin_splitting_coefficient_α_eV_Å": 0, "conduction_spin_splitting_meV": 0, "conduction_spin_splitting_coefficient_α_eV_Å": 0}, "structure": {"cell": {"a": 10.328, "c": 10.747}, "sites": [["Bi", "18f", 0.05, 0.2572, 0.2031], ["In", "3a", 0, 0, 0], ["In", "3b", 0, 0, 0.5], ["O", "18f", 0.0201, 0.1725, 0.8715], ["O", "18f", 0.0563, 0.2018, 0.3936]], "relaxed_in": "r²SCAN", "starting_structure": "a calculated one from the Alexandria database"}, "ground_state": {"method": "r²SCAN", "program": "dft", "energy_above_hull_meV_per_atom": 59, "magnetic_order": "none"}, "notes_on_the_results": {"notes": ["Without the coupling, neither edge is a threefold level that lies clear of the other bands, so no split-off energy is given.", "The remaining notes are on the crystal's structure and ground state.", "Without spin–orbit coupling, a wide gap in r²SCAN of an oxide of Bi is typically within about 10% of the measured edge of absorption."]}, "run_times": {"this_property": ["r²SCAN+SOC single point with band energies (20 atoms, 54 k-points, with a search for the band edges): 12 min on 16 vCPUs (Intel Xeon)."]}}